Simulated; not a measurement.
{"formula": "Cu2MnTe4", "space_group": "Imma", "property": "electric field gradients and quadrupole couplings", "method": {"name": "r²SCAN", "program": "dft", "known_error": "In our tests on 74 crystals, none a known magnet or with a U, 83 quadrupole couplings lay typically 10% from the measured ones, but small ones can be far off, and in four salts with nearly degenerate d orbitals Fe's Mössbauer splittings were mostly 1.6 to 3 times too large."}, "notes": ["The gradients are for atoms at rest. Vzz is the tensor's principal value of largest size. A coupling is the size of eQVzz/h, for the isotope's tabulated quadrupole moment Q (Stone, IAEA, INDC(NDS)-0833, 2021). A site's number counts its element's sites in the structure's order.", "Spin–orbit coupling is left out, which can move the gradients at and beside Te. In our tests it moved some heavy elements' by next to nothing, and Bi's in Bi₂Se₃ by over half.", "The gradients are those of the magnetic state, whose order, uneven filling of the orbitals or slight distortion can give a site a gradient or an asymmetry that the structure's symmetry forbids. Where it makes a site's atoms differ, the largest is given. An NQR line leaves out the hyperfine field of that order, which would split it.", "The remaining notes are on the crystal's structure and ground state.", "r²SCAN can give a metal moments that are too large, or that the real one lacks, and can choose the wrong order."], "caution": "Some of these results are doubtful; see the notes after them.", "values": {"sites": {"Cu1": {"Vzz_1e21_V_per_m2": 0.2, "asymmetry": 0.12, "Vzz_axis": "at 50° to its shortest bond (to Te)", "isotope": "63Cu", "quadrupole_coupling_size_MHz": 1.05, "highest_NQR_line_MHz": 0.526}, "Cu2": {"Vzz_1e21_V_per_m2": -0.16, "asymmetry": 0.87, "Vzz_axis": "along b", "isotope": "63Cu", "quadrupole_coupling_size_MHz": 0.867, "highest_NQR_line_MHz": 0.485}, "Mn": {"Vzz_1e21_V_per_m2": -0.17, "asymmetry": 0.98, "isotope": "55Mn", "quadrupole_coupling_size_MHz": 1.36, "highest_NQR_line_MHz": 0.36}, "Te1": {"Vzz_1e21_V_per_m2": 4.29, "asymmetry": 0.07}, "Te2": {"Vzz_1e21_V_per_m2": -6.01, "asymmetry": 0.08}}}, "structure": {"cell": {"a": 7.827, "b": 7.867, "c": 11.243}, "sites": [["Cu", "4a", 0, 0, 0], ["Cu", "4e", 0, 0.25, 0.6197], ["Mn", "4c", 0.25, 0.25, 0.25], ["Te", "8h", 0, 0.0097, 0.245], ["Te", "8i", 0.234, 0.25, 0.0082]], "relaxed_in": "r²SCAN", "starting_structure": "a calculated one from the Alexandria database"}, "ground_state": {"method": "r²SCAN", "program": "dft", "energy_above_hull_meV_per_atom": 61, "magnetic_order": "ferromagnetic"}, "notes_on_the_results": {"notes": ["At Cu1, a coarser mesh of k-points changes the gradient by 13%.", "At Cu2, a coarser mesh of k-points changes the gradient by 8%.", "By Löwdin's projections, Cu1's d orbitals hold 9.67 electrons, and dxy + dx²−y² − (dxz + dyz)/2 − dz² is +0.02, with z along the axis of Vzz; Cu2's d orbitals hold 9.75 electrons, and dxy + dx²−y² − (dxz + dyz)/2 − dz² is 0.00, with z along the axis of Vzz. These counts move charge from anions to cations, so they compare only between sites with like neighbours, and to about 0.03 electron. A positive imbalance makes Vzz more positive, but uneven p orbitals, which aren't counted, often outweigh it.", "At Mn, Te1 and Te2, a coarser mesh of k-points may change the gradient by up to a quarter, or by 0.04 × 10²¹ V/m² where it is small.", "Where the asymmetry is near 1, Vzz's sign and axis say little."]}, "run_times": {"this_property": ["r²SCAN single point with electric field gradients, 2 runs (14 atoms, spin-polarised): 87 s (300 k-points) and 2.4 min (8×8×8 k-mesh) on 16 vCPUs (Intel Xeon).", "r²SCAN single point (14 atoms, 245 k-points, spin-polarised): 2.0 min on 16 vCPUs (Intel Xeon).", "Together these used 94 vCPU-minutes."]}}